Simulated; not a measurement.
{"formula": "ZnV3O8", "space_group": "P1", "property": "surface energy and band edges", "of": {"face": "(1 0 0)", "terminations": ["half a plane of O, with O at 0.89 Å, O at 1.31 Å and V at 1.47 Å beneath it as cut", "half a plane of O, with O at 0.44 Å and Zn at 0.69 Å beneath it as cut"]}, "method": {"name": "r²SCAN on a slab", "program": "dft"}, "notes": ["The cut leaves half of one plane on each side, and a face that ends in a whole plane can have very different values.", "The cut breaks 7.7 V–O (1.66 to 2.09 Å) and 3.9 Zn–O (2.02 to 2.28 Å) bonds per nm², for the two new faces together.", "The slab's two sides differ, so its energy and stress are their means, and any pair of numbers is in the order of the terminations.", "The slab is bare and stoichiometric. A learned potential (PET-OMat) chose its cut.", "The remaining notes are on the crystal's structure and ground state.", "r²SCAN can choose the wrong magnetic order, or give one to a crystal that really has none."], "caution": "Some of these results are doubtful; see the notes after them.", "structure": {"cell": {"a": 3.725, "b": 6.29, "c": 6.398, "alpha": 105.32, "beta": 90.19, "gamma": 107.17}, "sites": [["Zn", "1a", 0, 0, 0], ["V", "1a", 0.609, 0.2014, 0.4161], ["V", "1a", 0.6525, 0.4091, 0.9942], ["V", "1a", 0.9133, 0.8032, 0.4227], ["O", "1a", 0.0692, 0.1219, 0.3717], ["O", "1a", 0.1947, 0.3777, 0.9921], ["O", "1a", 0.4457, 0.8724, 0.3899], ["O", "1a", 0.5641, 0.1181, 0.0698], ["O", "1a", 0.6665, 0.319, 0.6932], ["O", "1a", 0.7511, 0.4956, 0.3441], ["O", "1a", 0.8537, 0.7007, 0.065], ["O", "1a", 0.9439, 0.8632, 0.685]], "relaxed_in": "r²SCAN", "starting_structure": "a calculated one from the Alexandria database", "slab": {"atoms": 144, "thickness_A": 21.3, "surface_cell": {"a": 6.29, "b": 12.68, "gamma": 76.7}}}, "values": {"mean_surface_energy_J_per_m2": null, "ionisation_energy_eV": null, "electron_affinity_eV": null}, "ground_state": {"method": "r²SCAN", "program": "dft", "energy_above_hull_meV_per_atom": 57, "magnetic_order": "ferromagnetic"}, "notes_on_the_results": {"notes": ["As cut, the slab has an electric field inside, from a polar cut or from charge that passes between its sides, and it wasn't relaxed. Another termination of this face needn't have one. Such a field tilts a slab's levels, and makes its energy depend on its thickness. So its figures are unreliable, and none is given as a value.", "In r²SCAN+U (U = 1 eV on V) the crystal has a gap of 0.50 eV. Here it's relaxed and cut without the U, which our slabs keep only for closed shells, or for magnets with a clear gap. The slab's d or f electrons may still have settled in other orbitals than the crystal's, which isn't checked directly.", "The remaining notes are on the crystal's structure and ground state.", "The crystal's relaxation began in space group Cm with 12 atoms in the primitive cell, and didn't keep that symmetry.", "Another structure of this formula, a measured one (COD 1525827) in space group Iba2, lies 52 meV per atom below the crystal.", "Without a U, the gap in r²SCAN of a compound with moments on an open d shell can be several times too narrow."], "on_the_method": {"known_error": "None applies, since it gives no value."}}, "run_times": {"this_property": ["The learned potential PET-OMat, first guess at the structure, which DFT may not use (24 atoms): 8 s on 4 vCPUs (AMD EPYC).", "The learned potential PET-OMat, screening and relaxations of candidate slabs, 6 runs: from 83 s (at most 96 atoms, 1 face) to 7.1 min (at most 96 atoms, 12 faces) on 16 vCPUs, summing to 24 min.", "r²SCAN single point, 25 runs (spin-polarised): from 33 s (24 atoms, 120 k-points) to 33 min (120 atoms, 45 k-points, cell with vacuum) on 16 vCPUs (Intel Xeon), summing to 2.6 h.", "r²SCAN single point, 5 runs (spin-polarised, cell with vacuum): from 13 min (120 atoms, 45 k-points) to 24 min (144 atoms, 45 k-points) on 32 vCPUs, summing to 86 min.", "r²SCAN relaxation in a fixed cell, 7 runs (spin-polarised, cell with vacuum): from 3.6 min (72 atoms, 25 k-points, 6 steps) to 58 min (120 atoms, 25 k-points, 14 steps) on 16 vCPUs, summing to 2.5 h.", "r²SCAN single point with band energies (120 atoms, 45 k-points, bands at 17 k-points, spin-polarised, cell with vacuum): 20 min on 32 vCPUs (Intel Xeon).", "r²SCAN single point with band energies (12 atoms, 72 k-points, bands at 1 k-point, spin-polarised): 22 s on 4 vCPUs (Intel Xeon).", "r²SCAN single point with band energies (12 atoms, 128 k-points, bands at 1 k-point, spin-polarised): 16 s on 16 vCPUs (Intel Xeon).", "HSE06 single point with band energies (12 atoms, 72 k-points, bands at 5 k-points, spin-polarised): 87 s on 16 vCPUs (Intel Xeon).", "HSE06 single point, 2 runs (72 atoms, spin-polarised, cell with vacuum): 22 min (9 k-points) and 33 min (8 k-points) on 16 vCPUs (Intel Xeon).", "Together these used 160 vCPU-hours.", "These runs were for 7 cuts of its faces together."]}}